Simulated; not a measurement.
{"formula": "CsSnSeS2", "space_group": "P-1", "property": "band gap", "method": {"name": "HSE06, without phonons or spin–orbit coupling, but for the values that name the coupling", "program": "our DFT code", "known_error": "In our tests on 150 semiconductors to which it gave 1 to 4 eV, HSE06 missed the measured gap by 0.3 eV on average, and was up to about 1 eV too narrow in ionic ones."}, "notes": ["The change that spin–orbit coupling makes to the gap is from HSE06 made self-consistent with it.", "Coordinates of k are in the reciprocal axes of the conventional cell."], "values": {"band_gap_eV": 2.42, "gap_type": "indirect", "valence_top_at": "zone-boundary point k = (0.5, 0, −0.5)", "conduction_bottom_at": "zone-boundary point k = (0, 0, 0.5)", "least_direct_gap_eV": 2.65, "least_direct_gap_at": "zone-boundary point k = (0, 0, 0.5)", "band_gap_with_spin_orbit_eV": 2.41, "least_direct_gap_with_spin_orbit_eV": 2.63}, "structure": {"cell": {"a": 6.856, "b": 7.946, "c": 6.918, "alpha": 93.35, "beta": 109.93, "gamma": 115.31}, "sites": [["Cs", "2i", 0.233, 0.3725, 0.1738], ["Sn", "2i", 0.2276, 0.9325, 0.5187], ["Se", "2i", 0.19, 0.6153, 0.6283], ["S", "2i", 0.222, 0.2057, 0.6869], ["S", "2i", 0.3344, 0.9481, 0.2191]], "relaxed_in": "r²SCAN+rVV10", "starting_structure": "a calculated one, made by putting other elements into a structure from the Materials Project or the Crystallography Open Database and relaxing it with the learned potential PET-OMat"}, "ground_state": {"method": "r²SCAN+rVV10", "program": "our DFT code", "energy_above_hull_meV_per_atom": 0, "band_gap_eV": 1.78, "band_gap_with_spin_orbit_eV": 1.78, "magnetic_order": "none"}, "repeats": [{"of": "relaxation and ground state", "report": ["VASP relaxed CsSnSeS₂ again in r²SCAN+rVV10, from our DFT code's structure but with its own starting spins, with VASP's own PAW files and energies of the elements. Our DFT code's values are in brackets.", "It has space group P-1, with a = 6.860 Å (6.856 Å), b = 7.946 Å (7.946 Å), c = 6.927 Å (6.918 Å), α = 93.39° (93.35°), β = 109.93° (109.93°), γ = 115.31° (115.31°), and no atom shifted by more than 0.004 Å within the cell.", "Formation energy: −0.863 eV per atom (−0.864).", "Volume: 31.15 Å³ per atom (31.09).", "Gap in HSE06: 2.41 eV (2.42).", "Gap in r²SCAN+rVV10: 1.77 eV (1.78).", "For the gap, VASP ran HSE06 on a coarse k-mesh. Its gap is corrected by the change in our DFT code's from that mesh to the ground state's, which is under 0.01 eV."], "run_times": {"this_calculation": ["The learned potential PET-OMat, finite-difference Hessian to precondition DFT's relaxation (10 atoms): 14 s on 4 vCPUs (AMD EPYC).", "Our DFT code, HSE06 single point with band energies (10 atoms, 12 k-points, bands at 2 k-points): 15 s on 16 vCPUs (Intel Xeon)."]}}], "run_times": {"this_property": ["Our DFT code, HSE06 single point with band energies, 2 runs (10 atoms): 9 s (18 k-points, bands at 2 k-points) and 17 s (36 k-points, bands at 7 k-points) on 16 vCPUs (AMD EPYC).", "Our DFT code, HSE06+SOC single point with band energies (10 atoms, 18 k-points, bands at 2 k-points): 47 s on 16 vCPUs (AMD EPYC).", "Together these used 19 vCPU-minutes."]}}